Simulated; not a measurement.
{"formula": "Zn0.891Cd0.109S", "space_group": "F-43m", "property": "random alloy", "of": {"alloy": "Zn1-xCdxS", "x": 0.109}, "method": {"name": "r²SCAN on a special quasirandom cell of 110 atoms, at 0 K and without the entropy of mixing; the gap is HSE06's without spin–orbit coupling, self-consistent on one k-point, plus what a dense mesh adds in the end members, and with degenerate band edges averaged", "program": "The DFT code, and icet 4.0 for the arrangement", "known_error": "In our tests on 14 alloys of tetrahedral semiconductors, the gap (with spin–orbit coupling, where that was calculated) was on average 0.2 eV narrower than the measured one (mostly at low temperature); outside the nitrides the bowing was on average 0.1 eV off, and usually too small; and six alloys' interaction parameters lay on average 0.03 eV from those fitted to phase diagrams, usually above."}, "notes": ["The gap with spin–orbit coupling is HSE06's, less the 0.02 eV that the coupling takes from the end members' gaps in r²SCAN, in proportion.", "The distances are means over each shared site's 4 nearest atoms.", "The formation energy is relative to hcp Cd, hcp Zn and orthorhombic S₈.", "Our list of phases has no other structure of this formula, so none was compared."], "values": {"band_gap_eV": 3.16, "band_gap_with_spin_orbit_eV": 3.14, "gap_type": "direct", "valence_top_at": "Γ", "conduction_bottom_at": "Γ", "bowing_at_this_x_eV": 0.75, "end_members_gaps_in_this_structure_eV": {"ZnS": 3.38, "CdS": 2.11}, "mixing_energy_meV_per_atom": 7.2, "interaction_parameter_eV_per_shared_site": 0.149, "formation_energy_eV_per_atom": -0.956, "density_g_per_cm3": 4.23, "volume_Å3_per_atom": 20.14, "volume_above_vegards_law_percent": -0.1, "mean_nearest_neighbour_distances_Å": {"Zn–S": 2.34, "Cd–S": 2.51}}, "structure": {"cell": {"a": 5.441}, "sites": [[{"Zn": 0.891, "Cd": 0.109}, "4a", 0, 0, 0], ["S", "4c", 0.25, 0.25, 0.25]], "relaxed_in": "r²SCAN", "starting_structure": "one between the relaxed ZnS and CdS, both begun in the structure of ZnS, which is a measured one from the Crystallography Open Database"}, "ground_state": {"method": "r²SCAN", "program": "dft", "energy_above_hull_meV_per_atom": 7}, "notes_on_the_results": {"notes": ["The structure is the supercell's average, in ZnS's symmetry, and the atoms lie up to 0.21 Å from its sites. A learned potential took the relaxation's first steps, and DFT finished it."]}, "run_times": {"this_property": ["r²SCAN single point, 6 runs (2 atoms): from 1 s (9×9×9 k-mesh) to 9 s (440 k-points) on 4 vCPUs, summing to 27 s.", "r²SCAN relaxation, 2 runs (2 atoms, 6×6×6 k-mesh): 2 s (3 steps) and 3 s (4 steps) on 4 vCPUs.", "r²SCAN relaxation (110 atoms, 2×2×2 k-mesh, 3 steps): 14 min on 16 vCPUs (AMD EPYC).", "r²SCAN single point with band energies, 6 runs (2 atoms): from 1 s (6×6×6 k-mesh, bands at 2 k-points) to 4 s (55 k-points, bands at 2 k-points) on 4 vCPUs, summing to 12 s.", "r²SCAN single point with band energies (110 atoms, 1 k-point, bands at 1 k-point): 1.8 min on 16 vCPUs (AMD EPYC).", "The learned potential PET-MAD, first guess at the structure, which DFT may not use (2 atoms): 12 s on 4 vCPUs (Intel Xeon).", "The learned potential PET-MAD, relaxations of the shaken end members, with the choice of their supercell (110 atoms): 82 s on 4 vCPUs (AMD EPYC).", "HSE06 single point with band energies, 4 runs (2 atoms, bands at 2 k-points): from 10 s (6×6×6 k-mesh) to 14 s (55 k-points) on 16 vCPUs, summing to 47 s.", "icet and the learned potential PET-MAD, search for a special quasirandom structure, and its relaxation to start DFT from (110 atoms): 31 s on 4 vCPUs (Intel Xeon).", "r²SCAN+SOC single point with band energies, 2 runs (2 atoms, 55 k-points, bands at 2 k-points): 10 to 11 s each on 4 vCPUs (AMD EPYC).", "HSE06 single point with unfolded bands (110 atoms, 1 k-point, bands at 1 k-point): 7.8 min on 32 vCPUs (AMD EPYC).", "Together these used 8.7 vCPU-hours.", "Its runs, timed or not, include those on its pure end members."]}}